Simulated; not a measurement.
{"material": "amorphous SiO₂/largely crystalline HfO₂ with an oxide layer of 50% Nb and 50% Tl", "family": "dipole layers between amorphous silica and largely crystalline hafnia", "design": {"dopant": "Nb", "codopant": "Tl", "share": 50}, "added_cations_1e14_per_cm2": {"Nb": 3.63, "Tl": 3.63}, "method": "Learned potentials made this structure. NEP89 quenched the two films, and PET-MAD relaxed them, and then, with every mass set to 25 u, melted the middle of the stack at 5000 K, held it at 3200 K for 4.5 ps, cooled it to 1400 K in 9 ps and then to 100 K, and relaxed it. r²SCAN at 500 eV (PAW, Γ point, dipole correction) then relaxed it for up to 12 steps, towards 0.12 eV/Å. Atoms tagged 0 stayed where the potentials put them, and those tagged 2 moved as one body. The undoped stacks' and crystalline oxides' values were calculated beforehand in the DFT code, with the same PAW files. A threshold shift is the vacuum step of a blank, which is the same stack with a layer of HfO₂, less this stack's.", "check_against_measurements": "This method missed its check: for six elements, differences between mean shifts were 0.32 V off, where 0.25 was allowed and predicting no change gives 0.44. That supports a large change's direction, and not its size. The other quantities are unchecked. No measured shift was compared for Nb. No measured shift was compared for Tl.", "limits": "There is no silicon channel, gate metal or fixed charge, and the layer was put at the interface by hand. The potentials have no explicit long-range electrostatics. PET-MAD's energies favour large dipoles more than r²SCAN's do, so it probably exaggerates differences between layers. The slab's free faces can set its gap. The melt's height is fixed by an assumed volume for each oxide, which the added thickness mostly repeats.", "note": "This is one small glass. Its step scatters from glass to glass by 0.6 to 1.2 V, depending on the layer, so only the mean of many is a prediction. A state's shares are as the DFT code divides it among the atoms, and another division would give other shares.", "zero_of_the_shifts": "The blank only adds HfO₂ to HfO₂, which should shift nothing, yet its vacuum step lies 0.26 ± 0.05 V from that of the stack with no layer, for an unknown cause. So the zero of these shifts is unsure by about that much, and those from the blank were mostly more negative than the measured ones.", "threshold_shift_of_all_cells_V": {"mean": -0.577, "standard_error": 0.077, "cells": 125, "mean_from_the_stack_with_no_layer": -0.313}, "r2SCAN": {"vacuum_step_hafnia_less_silica_eV": -0.521, "slab_gap_eV": 2.618, "highest_filled_state_shares": {"O": 0.58, "Si": 0.03, "Hf": 0.0, "Tl": 0.38, "Nb": 0.01}, "lowest_empty_state_shares": {"O": 0.31, "Si": 0.01, "Hf": 0.02, "Tl": 0.01, "Nb": 0.64}, "threshold_shift_V": -1.098, "largest_force_left_eV_per_angstrom": 0.058, "dopants": {"Nb": {"effective_coordination_number": 4.45, "oxygen_bond_angstrom": 1.9, "share_of_its_oxygens_on_Si": 0.33, "share_of_its_oxygens_on_Hf": 0.44}, "Tl": {"effective_coordination_number": 4.61, "oxygen_bond_angstrom": 2.745, "share_of_its_oxygens_on_Si": 0.58, "share_of_its_oxygens_on_Hf": 0.26}}, "Si_O_Si_bridges": 43, "oxygens_on_one_Si": 10, "O_O_bonds": 0}, "structure_from_the_learned_potentials": {"cell_angstrom": [10.5, 10.5, 30.0], "elements": "O O O O O O Si Si O Si Si O Si Si O O O Si O O O O O Si O Si O O O O O O Si O O Si Si Si O Si O O O O Si O O O Si O O Si Si Si O Si O O O Si O Si O O O Si O O O Si O O O Hf O Hf O O Hf O O O O O Hf Hf O O O O O O Hf O Hf O O O O Hf O O O O O O Hf Hf Hf Hf O O Hf O O O Hf Hf O O O Hf O O O Hf Hf Hf O Hf O O O Hf Hf O O Hf O O O O O Hf Tl O O Nb O Nb O O O O Tl Tl Nb O O O Tl O Nb O", "tags": "01001011010111000000111110000110010111011001010100001110001000111111111121122112221212221211211211112221111212112222212221212222212112111211211111111111111111111111", "positions_angstrom": [[6.141, 8.973, 7.609], [7.987, 3.407, 11.035], [9.391, 1.949, 9.369], [10.166, 5.298, 6.563], [0.812, 8.105, 10.381], [6.963, 2.756, 8.722], [8.321, 3.221, 9.499], [1.032, 0.017, 13.101], [1.742, 6.793, 5.791], [4.95, 8.747, 10.603], [8.683, 5.002, 7.169], [9.005, 10.306, 11.335], [8.643, 3.453, 12.537], [3.92, 0.671, 12.165], [5.403, 3.307, 6.764], [3.148, 7.397, 7.968], [1.824, 9.548, 8.292], [3.17, 6.574, 6.563], [3.683, 3.306, 8.742], [4.172, 9.455, 9.359], [6.555, 8.531, 10.69], [8.367, 2.18, 13.4], [8.965, 7.661, 10.902], [3.471, 3.193, 10.359], [4.415, 7.161, 10.636], [0.199, 6.823, 6.314], [8.494, 9.266, 6.885], [4.538, 7.1, 5.835], [6.724, 8.22, 5.314], [3.888, 1.705, 10.882], [2.569, 10.405, 12.628], [7.877, 6.436, 6.948], [0.592, 8.653, 8.879], [1.917, 3.354, 10.854], [10.077, 9.801, 9.363], [8.996, 0.438, 9.845], [9.997, 8.895, 11.185], [8.327, 6.17, 13.901], [7.638, 0.006, 9.124], [7.439, 7.338, 11.332], [7.752, 6.443, 15.369], [3.407, 5.007, 6.815], [8.854, 4.558, 8.743], [2.111, 3.194, 13.443], [5.357, 8.448, 6.252], [10.249, 3.814, 12.285], [4.016, 9.436, 6.594], [8.949, 0.542, 15.602], [8.147, 7.855, 6.103], [7.968, 3.675, 6.484], [6.979, 1.038, 6.776], [7.304, 10.127, 7.597], [1.088, 2.913, 12.219], [5.198, 5.733, 10.252], [6.834, 5.278, 17.463], [4.506, 4.257, 7.731], [0.11, 7.644, 7.716], [5.345, 5.358, 8.644], [7.591, 7.286, 12.95], [3.329, 9.028, 8.043], [9.567, 7.525, 5.335], [6.842, 2.643, 7.112], [7.97, 4.752, 13.251], [0.908, 10.487, 14.689], [4.776, 9.834, 11.79], [10.446, 0.265, 16.012], [4.359, 4.488, 10.92], [9.91, 7.096, 16.836], [6.72, 5.97, 10.794], [2.058, 2.145, 17.093], [0.273, 9.145, 12.597], [0.58, 1.364, 12.291], [10.329, 3.666, 24.684], [5.084, 6.874, 20.555], [10.31, 5.381, 20.943], [10.327, 10.357, 23.159], [5.078, 9.238, 22.871], [8.537, 3.055, 18.959], [6.883, 4.261, 19.258], [5.077, 6.516, 22.672], [5.078, 3.987, 22.862], [6.825, 3.667, 24.682], [3.322, 0.129, 21.098], [8.577, 9.242, 22.866], [5.144, 1.511, 20.635], [6.827, 5.105, 23.152], [10.33, 6.473, 24.624], [10.325, 1.223, 24.636], [5.253, 2.42, 15.733], [1.576, 9.237, 22.867], [1.89, 2.792, 18.608], [3.379, 2.673, 20.716], [1.576, 7.764, 24.256], [3.3, 7.892, 20.945], [3.251, 9.328, 19.508], [8.578, 3.992, 22.87], [2.021, 6.331, 15.599], [2.726, 3.319, 16.169], [6.777, 0.15, 20.934], [6.831, 9.395, 18.964], [5.085, 1.266, 22.675], [8.577, 6.519, 22.669], [3.324, 8.913, 24.686], [4.952, 5.379, 19.168], [8.615, 8.14, 18.852], [1.649, 5.318, 19.09], [10.389, 9.418, 19.118], [1.577, 2.518, 24.26], [8.623, 6.895, 20.592], [5.077, 7.766, 24.259], [4.843, 0.263, 19.085], [0.106, 9.661, 17.16], [10.33, 5.103, 23.153], [3.328, 6.47, 24.628], [1.582, 6.514, 22.67], [10.326, 8.914, 24.683], [3.327, 10.351, 23.158], [1.537, 6.777, 20.555], [6.827, 6.473, 24.627], [6.828, 8.915, 24.684], [8.578, 1.272, 22.675], [1.587, 1.492, 20.575], [1.579, 3.985, 22.866], [8.702, 5.613, 18.983], [3.329, 3.664, 24.683], [3.328, 5.103, 23.153], [8.576, 7.769, 24.254], [5.079, 2.519, 24.257], [3.33, 1.222, 24.627], [8.584, 1.537, 20.481], [1.573, 1.265, 22.678], [6.78, 2.694, 20.695], [6.887, 5.417, 20.948], [6.828, 10.357, 23.16], [10.304, 4.212, 19.106], [10.332, 7.959, 20.738], [6.484, 0.302, 17.25], [8.578, 2.519, 24.261], [6.839, 7.953, 20.599], [8.58, 0.141, 19.073], [6.832, 1.224, 24.635], [10.494, 4.417, 17.023], [4.911, 8.261, 19.021], [3.332, 4.213, 19.427], [7.367, 0.003, 13.884], [4.436, 1.589, 13.381], [1.655, 8.139, 19.013], [7.958, 6.776, 17.266], [0.626, 1.661, 16.602], [3.779, 3.095, 14.502], [5.181, 2.864, 18.662], [4.451, 4.646, 14.126], [3.27, 5.371, 21.065], [1.627, 0.153, 19.145], [8.197, 2.793, 15.822], [2.019, 6.528, 12.698], [0.334, 5.864, 15.863], [6.764, 8.15, 17.255], [10.335, 0.194, 20.986], [3.231, 0.966, 17.056], [4.625, 6.53, 16.19], [9.969, 6.154, 14.111], [5.101, 1.447, 17.308], [10.458, 2.691, 20.481]]}, "structure_after_r2SCAN": {"cell_angstrom": [10.5, 10.5, 30.0], "elements": "O O O O O O Si Si O Si Si O Si Si O O O Si O O O O O Si O Si O O O O O O Si O O Si Si Si O Si O O O O Si O O O Si O O Si Si Si O Si O O O Si O Si O O O Si O O O Si O O O Hf O Hf O O Hf O O O O O Hf Hf O O O O O O Hf O Hf O O O O Hf O O O O O O Hf Hf Hf Hf O O Hf O O O Hf Hf O O O Hf O O O Hf Hf Hf O Hf O O O Hf Hf O O Hf O O O O O Hf Tl O O Nb O Nb O O O O Tl Tl Nb O O O Tl O Nb O", "tags": "01001011010111000000111110000110010111011001010100001110001000111111111121122112221212221211211211112221111212112222212221212222212112111211211111111111111111111111", "positions_angstrom": [[6.141, 8.973, 7.609], [7.973, 3.448, 11.032], [9.391, 1.949, 9.369], [10.166, 5.298, 6.563], [0.813, 8.118, 10.387], [6.963, 2.756, 8.722], [8.32, 3.222, 9.505], [1.051, 0.077, 13.144], [1.742, 6.793, 5.791], [4.949, 8.78, 10.622], [8.683, 5.002, 7.169], [9.026, 10.319, 11.341], [8.619, 3.538, 12.539], [3.936, 0.73, 12.204], [5.403, 3.307, 6.764], [3.148, 7.397, 7.968], [1.824, 9.548, 8.292], [3.17, 6.574, 6.563], [3.683, 3.306, 8.742], [4.172, 9.455, 9.359], [6.555, 8.567, 10.682], [8.308, 2.283, 13.414], [8.97, 7.683, 10.954], [3.463, 3.216, 10.361], [4.424, 7.186, 10.64], [0.199, 6.823, 6.314], [8.494, 9.266, 6.885], [4.538, 7.1, 5.835], [6.724, 8.22, 5.314], [3.898, 1.744, 10.904], [2.586, 10.468, 12.668], [7.877, 6.436, 6.948], [0.592, 8.653, 8.879], [1.9, 3.361, 10.829], [10.077, 9.801, 9.363], [9.003, 0.431, 9.846], [10.027, 8.903, 11.226], [8.291, 6.273, 13.932], [7.638, 0.006, 9.124], [7.43, 7.378, 11.346], [7.714, 6.582, 15.396], [3.407, 5.007, 6.815], [8.854, 4.558, 8.743], [2.101, 3.315, 13.409], [5.357, 8.448, 6.252], [10.227, 3.864, 12.262], [4.016, 9.436, 6.594], [8.967, 0.646, 15.562], [8.147, 7.855, 6.103], [7.968, 3.675, 6.484], [6.979, 1.038, 6.776], [7.304, 10.127, 7.597], [1.07, 2.969, 12.211], [5.201, 5.76, 10.252], [6.755, 5.565, 17.515], [4.506, 4.257, 7.731], [0.11, 7.644, 7.716], [5.345, 5.358, 8.644], [7.532, 7.362, 12.968], [3.329, 9.028, 8.043], [9.567, 7.525, 5.335], [6.842, 2.643, 7.112], [7.972, 4.857, 13.248], [0.944, 10.59, 14.74], [4.778, 9.886, 11.795], [10.454, 0.429, 16.035], [4.349, 4.517, 10.912], [9.83, 7.345, 16.853], [6.724, 6.008, 10.788], [2.013, 2.39, 17.115], [0.299, 9.21, 12.629], [0.582, 1.419, 12.33], [10.245, 4.078, 24.757], [4.998, 7.232, 20.62], [10.21, 5.767, 21.016], [10.243, 10.768, 23.232], [4.993, 9.65, 22.944], [8.442, 3.389, 19.05], [6.792, 4.604, 19.344], [4.993, 6.928, 22.745], [4.994, 4.398, 22.935], [6.741, 4.079, 24.755], [3.247, 0.506, 21.158], [8.493, 9.654, 22.939], [5.073, 1.869, 20.703], [6.743, 5.517, 23.225], [10.246, 6.884, 24.697], [10.241, 1.635, 24.709], [5.211, 2.662, 15.772], [1.492, 9.648, 22.94], [1.889, 3.089, 18.604], [3.299, 3.049, 20.794], [1.492, 8.176, 24.329], [3.23, 8.276, 21.021], [3.181, 9.681, 19.575], [8.494, 4.403, 22.943], [1.954, 6.491, 15.629], [2.662, 3.505, 16.105], [6.714, 0.544, 21.014], [6.782, 9.686, 18.977], [5.001, 1.677, 22.748], [8.493, 6.931, 22.742], [3.24, 9.324, 24.759], [4.871, 5.713, 19.242], [8.543, 8.454, 18.877], [1.553, 5.634, 19.178], [10.316, 9.758, 19.199], [1.493, 2.929, 24.334], [8.543, 7.256, 20.656], [4.992, 8.178, 24.332], [4.779, 0.606, 19.158], [0.079, 9.888, 17.241], [10.245, 5.515, 23.226], [3.244, 6.882, 24.701], [1.498, 6.926, 22.743], [10.241, 9.326, 24.756], [3.243, 10.763, 23.231], [1.464, 7.132, 20.624], [6.742, 6.885, 24.7], [6.744, 9.327, 24.758], [8.494, 1.683, 22.748], [1.519, 1.848, 20.642], [1.495, 4.396, 22.939], [8.606, 5.952, 19.042], [3.244, 4.076, 24.756], [3.244, 5.514, 23.226], [8.492, 8.181, 24.327], [4.995, 2.931, 24.33], [3.246, 1.634, 24.7], [8.497, 1.879, 20.554], [1.489, 1.676, 22.751], [6.683, 3.078, 20.788], [6.806, 5.803, 21.015], [6.743, 10.769, 23.233], [10.198, 4.568, 19.182], [10.248, 8.334, 20.802], [6.432, 0.598, 17.315], [8.494, 2.93, 24.334], [6.763, 8.326, 20.647], [8.51, 0.463, 19.152], [6.748, 1.636, 24.708], [10.418, 4.666, 17.113], [4.83, 8.594, 19.068], [3.249, 4.553, 19.493], [7.384, 0.085, 13.852], [4.43, 1.677, 13.414], [1.594, 8.467, 19.091], [7.904, 7.045, 17.293], [0.6, 1.856, 16.599], [3.768, 3.234, 14.495], [5.111, 3.188, 18.711], [4.376, 4.81, 14.076], [3.195, 5.758, 21.121], [1.539, 0.494, 19.222], [8.214, 2.899, 15.864], [2.219, 6.342, 12.882], [0.256, 6.074, 15.908], [6.696, 8.414, 17.268], [10.251, 0.582, 21.064], [3.192, 1.214, 17.115], [4.624, 6.727, 16.23], [9.93, 6.281, 14.141], [5.042, 1.74, 17.382], [10.411, 3.058, 20.52]]}, "run_times": ["melt and quench of 2 cells with the learned potential PET-MAD, 64 runs (164 atoms): 2,164 to 11,485 s each on 4 vCPUs (AMD EPYC, Intel Xeon).", "r²SCAN relaxation, 126 runs (164 atoms): 118 to 1,470 s each on 16 vCPUs (AMD EPYC, Intel Xeon).", "HSE06 single point, 4 runs (164 atoms): 446 to 1,003 s each on 16 vCPUs (AMD EPYC, Intel Xeon)."]}